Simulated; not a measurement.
{"formula": "MnNiIr2", "space_group": "P4/mmm", "property": "relaxed structure and formation energy", "method": {"name": "r²SCAN", "program": "dft", "known_error": "On magnetic metals in our tests, it missed measured formation enthalpies by 0.08 eV per atom and volumes by 2% on average. Its competing phases and elements may have used any of our builds. Put on one zero, their energies agreed within 0.13 meV per atom in nine of ten, but about one magnetic run in fifty ended in another state."}, "notes": ["A learned potential took the relaxation's first steps, and DFT finished it. No distortion of lower symmetry was looked for, except any that an order of spins or orbitals brings, so the crystal may be unstable against one.", "The values with spin–orbit coupling rest on a further run, with no atom moved and the spins started along c. All the others leave it out.", "The hull is built from a list of measured and predicted phases of these elements, in the same method. Most of those were relaxed by a learned potential and then loosely by DFT, which in a few left the potential's cell as it was.", "In our tests the cohesive energies of 22 transition metals missed by 0.4 eV per atom on average, and a compound carries its elements' errors in proportion.", "The states at the Fermi level are averaged over about 0.1 eV.", "The formation energy is relative to antiferromagnetic δ-Mn (lower in r²SCAN than its usual form), ferromagnetic fcc Ni and fcc Ir.", "Our list of phases has no other structure of this formula, so none was compared.", "r²SCAN can give a metal moments that are too large, or that the real one lacks, and can choose the wrong order."], "structure": {"cell": {"a": 3.799, "c": 3.589}, "sites": [["Mn", "1a", 0, 0, 0], ["Ni", "1c", 0.5, 0.5, 0], ["Ir", "2e", 0, 0.5, 0.5]], "relaxed_in": "r²SCAN", "before_relaxation": {"source": "a calculated one from the Alexandria database", "space_group": "P4/mmm", "cell": {"a": 3.812, "c": 3.623}, "sites": [["Mn", "1a", 0, 0, 0], ["Ni", "1c", 0.5, 0.5, 0], ["Ir", "2e", 0, 0.5, 0.5]]}}, "values": {"formation_energy_eV_per_atom": -0.206, "energy_above_hull_meV_per_atom": 40, "cohesive_energy_eV_per_atom": 5.74, "band_gap_eV": 0.0, "states_at_fermi_level_per_eV_per_atom": 0.75, "unenhanced_sommerfeld_coefficient_mJ_per_K2_per_mol_of_atoms": 1.76, "density_g_per_cm3": 15.97, "volume_Å3_per_atom": 12.95, "magnetic_order": "ferromagnetic", "kind_of_order_is_decided_in_this_method": true, "net_moment_μB_per_formula_unit": 3.15, "formation_energy_with_spin_orbit_eV_per_atom": -0.214, "band_gap_with_spin_orbit_eV": 0.0, "states_at_fermi_level_with_spin_orbit_per_eV_per_atom": 0.74, "dimensions_of_bonding": 3, "is_polar": false, "nearest_neighbours_Å": {"Mn–Ir": 2.61, "Ni–Ir": 2.61}, "neighbours": {"Mn": "8 Ir at 2.61 Å and 4 Ni at 2.69 Å [cuboctahedron]", "Ni": "8 Ir at 2.61 Å and 4 Mn at 2.69 Å [cuboctahedron]", "Ir": "4 Mn at 2.61 Å, 4 Ni at 2.61 Å and 4 Ir at 2.69 Å [cuboctahedron]"}, "shortest_distances_of_other_pairs_Å": {"Mn–Mn": 3.59, "Ni–Ni": 3.59}, "lowest_mixture_of_other_formulas": [{"formula": "MnIr", "space_group": "P4/mmm", "share_of_atoms": 0.5, "formation_energy_eV_per_atom": -0.471, "structure_is_by_analogy": true}, {"formula": "NiIr", "space_group": "I4_1/amd", "share_of_atoms": 0.5, "formation_energy_eV_per_atom": -0.021, "structure_is_from": "Alexandria"}], "energy_above_that_mixture_meV_per_atom": 40}, "run_times": {"relaxation_and_ground_state": ["The learned potential PET-OMat, first guess at the structure, which DFT may not use (4 atoms): 8 s on 4 vCPUs (Intel Xeon).", "r²SCAN single point, 8 runs (spin-polarised): from 7 s (4 atoms, 180 k-points) to 17 s (8 atoms, 432 k-points, light settings) on 4 vCPUs (AMD EPYC), summing to 95 s.", "r²SCAN single point, 3 runs (spin-polarised): from 15 s (8 atoms, 880 k-points) to 79 s (16 atoms, 1,280 k-points) on 16 vCPUs (AMD EPYC), summing to 1.8 min.", "r²SCAN relaxation (4 atoms, 686 k-points, spin-polarised, 5 steps): 18 s on 4 vCPUs (AMD EPYC).", "r²SCAN relaxation, 6 runs (spin-polarised): from 11 s (8 atoms, 392 k-points, 5 steps) to 88 s (16 atoms, 1,280 k-points, 4 steps) on 16 vCPUs (AMD EPYC), summing to 3.0 min.", "r²SCAN single point with band energies (4 atoms, 5,120 k-points, bands at 356 k-points, spin-polarised): 9 s on 16 vCPUs (AMD EPYC).", "r²SCAN single point with density of states (4 atoms, 2,662 k-points, spin-polarised): 26 s on 4 vCPUs (AMD EPYC).", "r²SCAN+SOC single point with density of states (4 atoms, 2,662 k-points): 19 s on 16 vCPUs (AMD EPYC).", "Together these used 95 vCPU-minutes."]}}